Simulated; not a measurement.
{"formula": "Y2ZrAl", "space_group": "Imm2", "property": "orbital make-up of the electronic states", "method": {"name": "r²SCAN, with Löwdin's projections of the states", "program": "our DFT code", "known_error": "In our tests on 61 crystals, our DFT code and VASP agreed within 0.05 eV on a centre and 1 point on a share nine times in ten, but another choice of orbitals often changes a share by 10 to 60% of itself, and typically moves a centre by 0.1 eV, or by 0.3 for an early metal's d and 0.7 for a metal's p."}, "notes": ["Our DFT code projects the states on free atoms' orbitals, made orthogonal by Löwdin's method, and our own script averages over energy, so counts and shares are approximate.", "A shell's centre is the mean energy of the middle 80% of its filled states, over all its element's atoms, and its marks are the means around their 10% and 90% points. Its count includes its share of the bonds, so a formally empty shell has one too.", "Energies are from the Fermi level, and states are counted down to −17 eV. A shell may have gaps between its marks, so its centre is a mean and needn't be a level. Weight in a distant band can pull a mark far out, and the centre too.", "Densities of states are of both spins, and are converged to about 5%, except beside narrow peaks and in dips. Those at the Fermi level are averaged over about 0.1 eV, so beside a steep edge they take in its tail.", "The rest of the states lies in shells that aren't named, such as most elements' outer s, or in no orbital, as between the atoms. Most metals' empty p shells aren't projected on, so their neighbours' counts and shares take in part of that weight.", "The d shell of Y is wide enough to take in part of the neighbours' states, so its weight in the filled states and at the Fermi level can be too high."], "structure": {"cell": {"a": 3.593, "b": 5.209, "c": 11.039}, "sites": [["Y", "2a", 0, 0, 0], ["Y", "2b", 0, 0.5, 0.2124], ["Zr", "2a", 0, 0, 0.4304], ["Al", "2b", 0, 0.5, 0.7268]], "relaxed_in": "r²SCAN", "starting_structure": "a calculated one from the Alexandria database"}, "values": {"filled_shells": {"Y 4d": {"electrons_per_atom": 2.1, "centre_eV": -1.37, "lower_mark_eV": -3.6, "upper_mark_eV": -0.3}, "Zr 4d": {"electrons_per_atom": 3.0, "centre_eV": -1.19, "lower_mark_eV": -2.8, "upper_mark_eV": -0.3}, "Al 3p": {"electrons_per_atom": 2.3, "centre_eV": -2.02, "lower_mark_eV": -3.7, "upper_mark_eV": -0.5}}, "states_at_the_fermi_level_per_eV_per_atom": 0.7, "mean_states_per_eV_per_atom_in_ranges_from_the_fermi_level": {"−1.5 to 0 eV": 0.99, "−0.3 to 0 eV": 0.88, "0 to 0.3 eV": 0.66, "0 to 1.5 eV": 1.15}, "shares_at_the_fermi_level_percent": {"Y 4d": 41, "Zr 4d": 37, "Al 3p": 12, "the rest": 10}, "states_at_the_fermi_level_per_eV_per_atom_of_its_element": {"Y 4d": 0.58, "Zr 4d": 1.05, "Al 3p": 0.33}}, "ground_state": {"method": "r²SCAN", "program": "our DFT code", "energy_above_hull_meV_per_atom": 124, "magnetic_order": "none"}, "notes_on_the_results": {"notes": ["Within 1.5 eV of the Fermi level the density of states, per eV and atom and averaged over about 0.1 eV, is highest (1.82) at +1.20 eV. Within 1.5 eV of the Fermi level it is lowest (0.65) at +0.15 eV."]}, "run_times": {"this_property": ["Our DFT code, r²SCAN single point with density of states (4 atoms, 10×10×10 k-mesh, 19×19×19 k-mesh for the density of states): 26 s on 16 vCPUs (AMD EPYC)."]}}